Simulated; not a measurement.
{"formula": "MgHf5Ir6", "space_group": "Immm", "property": "Bader charges", "method": {"name": "r²SCAN, with Bader's analysis of the density", "program": "our DFT code", "known_error": "In our tests on over 100 crystals, our DFT code's and VASP's mean charges of an element differed by 0.01 e in the median, and by about 0.3 e at most, in perchlorates, where our DFT code's match a calculation with all the electrons."}, "notes": ["Sites are numbered by element in the order of the structure's list, and are given only where an element's atoms differ by 0.05 e or more.", "A Bader charge is not an oxidation state: in a salt it's usually smaller, and in an alloy it also counts how the atoms share the space.", "Our own script averages the atoms' charges, and gives any maximum of the density on a bond between two like atoms of a non-metal or metalloid to those atoms.", "Electrons between the atoms, as in an electride, count as an atom's unless the density has a maximum there.", "The values leave out spin–orbit coupling."], "values": {"mean_charges_e": {"Mg": 1.61, "Hf": 1.78, "Ir": -1.75}, "charges_of_unlike_sites_e": {"Ir1": -1.79, "Ir2": -1.73}, "mean_basin_volumes_Å3": {"Mg": 5.2, "Hf": 12.2, "Ir": 22.9}}, "structure": {"cell": {"a": 4.365, "b": 7.118, "c": 13.107}, "sites": [["Mg", "2a", 0, 0, 0], ["Hf", "2d", 0.5, 0, 0.5], ["Hf", "4i", 0, 0, 0.3311], ["Hf", "4j", 0.5, 0, 0.1589], ["Ir", "4h", 0, 0.2443, 0.5], ["Ir", "8l", 0, 0.2522, 0.168]], "relaxed_in": "r²SCAN", "starting_structure": "a calculated one from the Alexandria database"}, "ground_state": {"method": "r²SCAN", "program": "our DFT code", "energy_above_hull_meV_per_atom": 58, "magnetic_order": "none"}, "run_times": {"this_property": ["Our DFT code, r²SCAN single point with Bader charges (12 atoms, 480 k-points): 30 s on 16 vCPUs (Intel Xeon)."]}}